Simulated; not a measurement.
{"formula": "CsIn2I3", "space_group": "C2/c", "property": "relaxed structure and formation energy", "method": {"name": "r²SCAN+rVV10", "program": "our DFT code"}, "notes": ["The values with spin–orbit coupling rest on a further run, with no atom moved. All the others leave it out. In our tests on six compounds, our DFT code and VASP differed by 0.01 eV per atom on average in the coupling's effect on the formation energy.", "The hull is built from a list of measured and predicted phases of these elements, in the same method. Most of those were relaxed by a learned potential and then loosely by DFT, which in a few left the potential's cell as it was.", "A label such as I1 counts that element's sites, in the structure's order.", "The formation energy is relative to bcc Cs, fcc In and solid I₂.", "Our list of phases has no other structure of this formula, so none was compared.", "The gap of a halide in r²SCAN+rVV10 is typically 25 to 35% too narrow, by our tests."], "values": {"formation_energy_eV_per_atom": -0.871, "energy_above_hull_meV_per_atom": 78, "cohesive_energy_eV_per_atom": 2.61, "band_gap_eV": 2.25, "gap_is_direct": false, "least_direct_gap_eV": 2.27, "density_g_per_cm3": 4.47, "volume_Å3_per_atom": 45.98, "magnetic_order": "none", "formation_energy_with_spin_orbit_eV_per_atom": -0.856, "band_gap_with_spin_orbit_eV": 2.19, "least_direct_gap_with_spin_orbit_eV": 2.2, "dimensions_of_bonding": 3, "is_polar": false, "nearest_neighbours_Å": {"In–I": 3.42, "Cs–I": 3.62}, "neighbours": {"Cs": "6 I at 3.62 to 3.79 Å [CsI₆ octahedron, angles 83 to 97°]", "In": "6 I at 3.42 to 3.86 Å [InI₆ octahedron, uneven bonds, angles 81 to 97°]", "I1": "4 In at 3.54 Å and 2 Cs at 3.62 and 3.63 Å", "I2": "4 In (2 at 3.42, 1 at 3.43 and 1 at 3.86 Å) and 2 Cs at 3.76 and 3.79 Å"}, "lowest_mixture_of_other_formulas": [{"formula": "InI", "space_group": "Cmcm", "share_of_atoms": 0.667, "formation_energy_eV_per_atom": -0.522, "structure_is_from": "the Materials Project"}, {"formula": "CsI", "space_group": "Pm-3m", "share_of_atoms": 0.333, "formation_energy_eV_per_atom": -1.802, "structure_is_from": "the Materials Project"}], "energy_above_that_mixture_meV_per_atom": 78}, "structure": {"cell": {"a": 16.048, "b": 7.247, "c": 9.964, "beta": 107.77}, "sites": [["Cs", "4e", 0, 0.0236, 0.25], ["In", "8f", 0.1637, 0.5103, 0.5809], ["I", "4e", 0, 0.5233, 0.25], ["I", "8f", 0.1842, 0.0407, 0.5942]], "relaxed_in": "r²SCAN+rVV10", "before_relaxation": {"source": "a calculated one from the Alexandria database", "space_group": "C2/c", "cell": {"a": 16.349, "b": 7.373, "c": 10.259, "beta": 108.27}, "sites": [["Cs", "4e", 0, 0.0004, 0.25], ["In", "8f", 0.1645, 0.4949, 0.5825], ["I", "4e", 0, 0.5004, 0.25], ["I", "8f", 0.1848, 0.0128, 0.5925]]}}, "notes_on_the_results": {"notes": ["DFT reaches this structure both by itself and after a learned potential has taken the relaxation's first steps. No distortion of lower symmetry was looked for, except any that an order of spins or orbitals brings, so the crystal may be unstable against one.", "Through its 6 I, In shares edges with 7 In, and corners with 4 In (In–I–In 170 to 177°). That count leaves out Cs.", "No moments survive from a start with parallel spins.", "The band gap is indirect, from a point near k = (0, 0.51, 0) to a point near k = (0, 0.44, 0). At their nearest, the two edges' k-points lie 0.06 Å⁻¹ apart. The least direct gap lies at a point near k = (0, 0.49, 0). Here k is in the reciprocal axes of the conventional cell."], "on_the_method": {"known_error": "On compounds with a large volume per atom in our tests, it missed measured formation enthalpies by 0.06 eV per atom and volumes by 1.7% on average. Its competing phases and elements may have used any of our builds. Put on one zero, their energies agreed within 0.13 meV per atom in nine of ten, but about one magnetic run in fifty ended in another state."}}, "run_times": {"relaxation_and_ground_state": ["The learned potential PET-MAD, first guess at the structure, which DFT may not use (12 atoms): 14 s on 4 vCPUs (Intel Xeon).", "Our DFT code, r²SCAN+rVV10 single point, 3 runs (12 atoms): from 20 s (15 k-points) to 31 s (18 k-points, spin-polarised) on 4 vCPUs (Intel Xeon), summing to 79 s.", "Our DFT code, r²SCAN+rVV10 relaxation, 5 runs (12 atoms): from 10 s (15 k-points, 4 steps) to 33 s (30 k-points, 8 steps) on 16 vCPUs (Intel Xeon), summing to 1.7 min.", "Our DFT code, r²SCAN+rVV10 single point with band energies, 3 runs (12 atoms, 30 k-points): from 15 s (bands at 21 k-points) to 21 s (bands at 68 k-points) on 16 vCPUs (Intel Xeon), summing to 54 s.", "Our DFT code, r²SCAN+rVV10+SOC single point with band energies (12 atoms, 15 k-points, bands at 12 k-points): 22 s on 16 vCPUs (Intel Xeon).", "Together these used 54 vCPU-minutes."]}}